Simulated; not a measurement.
{"film": "amorphous In–Ga–Zn oxide (In:Ga:Zn = 2:3:1)", "defect": "an oxygen vacancy", "method": "Plane-wave PAW DFT in VASP 6.6.1, with the potentials In_d, Ga_d_GW, Zn, O and H, at 450 eV, in a periodic amorphous cell of about 72 metal atoms, made self-consistent at the one k-point (¼, ¼, ¼). Each run begins with a rough one in PBEsol, which in a charged cell gives a BRMIX warning, as it starts from neutral atoms. Every run is a single point at a structure that r²SCAN relaxed in our DFT code, in a cell that a learned potential had quenched. A defect's structure is a minimum from a search about one site. It needn't be the lowest there, nor its charge the stable one. The cell has one defect for about 100 O, and a uniform background cancels any charge. Its O are matched to the perfect film's by the least movement, which also names any vacant site, and a distance from the defect is from the nearest of that site and its H. r²SCAN and LAK are meta-GGAs, and HSE06 is a screened hybrid. A quadrupole coupling, as NMR sees it, is C_Q = eQV_zz/h, where V_zz is the largest principal value in size of the electric field gradient at the nucleus, with the atoms at rest and no spin. η is that tensor's asymmetry, from 0 to 1, and near 1 the sign of C_Q means little. Q is 2.85783 for ²H, −25.58 for ¹⁷O, 772 for ¹¹⁵In, 107 for ⁷¹Ga and 122 for ⁶⁷Zn, in mb (Pyykkö, Mol. Phys. 116, 1328, 2018), the last good to 8%. The cores are frozen, so their polarisation is left out. The atoms described are any H, any hydroxyl's O, the nearest metal to any H on metal and, where electrons are trapped, the nearby metal or pair of metals whose spheres gain most s electrons in r²SCAN. Beside an H, those must also match the metals that hold the electrons in our DFT code. If that leaves no O or no metal, the most changed one is added, which is that within 4 Å whose 1s level the defect moves most, up or down. In, Ga and Zn count as bonded to O within 2.65, 2.35 and 2.5 Å, and to H within 2.45, 2.2 and 2.25, and H to O within 1.3.", "film's_making": "The film is modelled by 8 cubic, periodic and stoichiometric cells of 174 atoms, with no surface and no hydrogen of their own. A learned potential cooled each from a melt, at 10 K/ps from 1,900 to 700 K, at no pressure. r²SCAN relaxed the cells to zero pressure, though a cube keeps a shear stress of about 1 GPa, and aged them: it put a vacancy (neutral, and +2) or a proton at each O, or a hydride beside each metal atom, relaxed, undid that and relaxed again, and kept any form that was over 0.04 eV lower with no O–O or metal–metal bond. A wider search can still find lower ones. A sputtered or ALD film isn't made so, and its structure may differ.", "known_errors": "Against PySCF's r²SCAN with all electrons in 11 small molecules, the gradients at In, Ga and Zn were on average 10 to 12% too small with the usual potentials, and 2 to 4% with semicore ones, which free the next s and p shells. With either they were about 4% too small at O, and 3% too large at H. In four cells of amorphous InGaZnO₄, semicore potentials raised In's by 10%, Ga's by 9% and Zn's by 4%. No value here is corrected for that. In five defects' cells with the usual potentials, a cutoff of 600 eV or four k-points moved an element's in r²SCAN by under 1% on average. No larger cell was tried, and no second code has repeated a film.", "lab_check": "Against seven measured couplings of Zn, Ga and O in crystalline oxides and hydroxides, r²SCAN's median miss was 20%, which misses our bar of 15%, LAK's 20% and HSE06's 18%. r²SCAN's were 20 to 26% too small at three Ga, 43% at the one Zn, and up to 17% too large at three O. With semicore potentials, which we tried afterwards, its median miss was 18%. We found none at In or H, or in a film.", "series": "Quadrupole couplings: oxygen vacancies in amorphous In–Ga–Zn oxide (In:Ga:Zn = 2:3:1)", "cell": {"name": "cell 3, site 101", "atoms_with_no_defect": "In24 Ga36 Zn12 O102", "side_Å": 12.95, "film's_density_g/cm³": 5.81}, "charge": "0", "metals_about_the_vacant_site_in_the_perfect_film": "Ga2Zn", "atoms_within_4_Å_of_the_defect_or_described_below,_by_their_numbers_in_this_cell,_xyz_in_Å": "the vacant site: 0.00 0.00 0.00; Ga 32: 0.24 0.22 0.87; O 107: -1.67 0.07 0.58; Ga 52: 1.70 -0.37 -1.03; Zn 66: -1.55 -1.19 -1.03; O 80: 0.63 -1.47 1.85; O 90: 0.54 1.70 1.95; O 78: -0.77 -0.28 -2.59; O 119: -0.34 -2.81 -0.71; Zn 68: -1.54 2.44 -0.45; O 142: 0.25 2.83 -0.85; Ga 25: -0.24 -2.96 1.14; O 163: 2.95 -1.27 0.12; O 81: 2.25 1.14 -2.09; Ga 56: -2.53 -0.02 2.25; O 159: 1.72 -1.64 -2.46; Ga 28: 2.50 -1.61 1.89; O 140: -2.70 1.66 -1.74; O 104: -1.27 -0.01 3.57; O 73: -2.08 -2.97 1.14; Ga 45: 0.45 -1.09 -3.71; In 13: 1.02 3.65 0.90; Ga 40: -1.88 1.04 -3.29", "about_this_form": ["The film doesn't go back once this defect is undone, so its changes include a lasting rearrangement."], "nuclei": [{"nucleus": "¹⁷O of atom 140", "is": "the most changed O within 4 Å", "neighbours_(and_how_many_O_each_metal_has)": "Ga at 1.82 Å (4 O), Ga at 1.86 Å (4 O), Zn at 1.91 Å (3 O)", "from_the_defect_Å": 3.62, "in_the_perfect_film": "Ga at 1.84 Å (4 O), Ga at 1.89 Å (5 O), Zn at 1.94 Å (4 O)", "moved_from_there_Å": 0.36, "in_the_perfect_film_in_r²SCAN": {"C_Q_MHz": 4.4, "η": 0.84}, "C_Q_MHz": {"r²SCAN": 5.37, "LAK": 4.97, "HSE06": 5.55}, "η": {"r²SCAN": 0.56, "LAK": 0.57, "HSE06": 0.57}}, {"nucleus": "⁷¹Ga of atom 52", "is": "a metal with a share of the trapped electrons", "neighbours": "O at 1.91, 1.92 and 1.93 Å; nearest metal Ga at 2.47 Å", "from_the_defect_Å": 2.02, "in_the_perfect_film": "O at 1.87, 1.87, 1.88 and 1.89 Å; nearest metal Ga at 3.06 Å", "moved_from_there_Å": 0.16, "s_electrons_gained_in_r²SCAN": 0.1, "in_the_perfect_film_in_r²SCAN": {"C_Q_MHz": 13.4, "η": 0.55}, "C_Q_MHz": {"r²SCAN": 21.8, "LAK": -22.7, "HSE06": 22.4}, "η": {"r²SCAN": 0.94, "LAK": 0.99, "HSE06": 0.98}}, {"nucleus": "⁷¹Ga of atom 32", "is": "a metal with a share of the trapped electrons", "neighbours": "O at 1.85, 1.94 and 2.00 Å; nearest metal Ga at 2.47 Å", "from_the_defect_Å": 0.93, "in_the_perfect_film": "O at 1.82, 1.82, 1.85 and 1.89 Å; nearest metal Ga at 3.02 Å", "moved_from_there_Å": 1.01, "s_electrons_gained_in_r²SCAN": 0.1, "in_the_perfect_film_in_r²SCAN": {"C_Q_MHz": 16.5, "η": 0.88}, "C_Q_MHz": {"r²SCAN": -22.7, "LAK": -24.3, "HSE06": -23.8}, "η": {"r²SCAN": 0.69, "LAK": 0.66, "HSE06": 0.69}}], "other_atoms_within_4_Å": {"columns": "the atom (and its neighbours), its distance from the defect in Å, C_Q in MHz in the perfect film in r²SCAN, the same here in r²SCAN, LAK and HSE06, and η here in r²SCAN", "rows": ["O 107 (Ga2Zn, was Ga2Zn2) 1.77 -3.29 3.71 3.58 3.79 0.91", "Zn 66 (4 O, was 5 O) 2.21 -9.3 11.2 11.4 11.4 0.27", "O 80 (Ga3) 2.45 5.18 5.35 5.10 5.52 0.52", "O 90 (InGa2) 2.64 4.88 -4.85 -4.53 -5.03 0.81", "O 78 (Ga2Zn) 2.71 4.70 4.67 4.39 4.87 0.53", "O 119 (InGaZn2) 2.91 -2.89 2.87 2.72 2.97 0.76", "Zn 68 (3 O, was 4 O) 2.92 29.2 46.4 47.3 47.2 0.11", "O 142 (In2Zn) 2.97 6.87 5.94 5.55 6.15 0.43", "Ga 25 (4 O) 3.18 -11.2 15.6 15.6 16.0 0.09", "O 163 (InGa2) 3.22 5.97 5.22 4.80 5.48 0.53", "O 81 (InGa2) 3.27 5.47 4.72 4.52 4.89 0.16", "Ga 56 (4 O) 3.39 -13.3 10.2 10.3 10.8 0.21", "O 159 (In2Ga2, was InGa2) 3.42 -3.13 -2.37 -2.28 -2.43 0.95", "Ga 28 (4 O) 3.52 25.3 19.0 18.8 19.5 0.63", "O 104 (InGaZn, was InGa2) 3.79 4.40 -4.29 -4.05 -4.40 0.89", "O 73 (Ga2Zn) 3.80 -3.56 4.29 4.02 4.43 0.59", "Ga 45 (4 O) 3.90 -16.1 -15.2 -15.3 -16.0 0.07", "In 13 (5 O, was 4 O) 3.90 -355 -269 -267 -288 0.81", "Ga 40 (4 O) 3.93 10.1 13.2 13.2 13.7 0.67"]}, "run_times": ["r²SCAN ground state, with core levels and field gradients, in VASP, 2 runs (173 to 174 atoms): 603 to 784 s each on 16 vCPUs (AMD EPYC, Intel Xeon).", "LAK ground state, with core levels and field gradients, in VASP (173 atoms): 807 s on 16 vCPUs (AMD EPYC).", "HSE06 ground state, with core levels and field gradients, in VASP (173 atoms): 3,554 s on 16 vCPUs (AMD EPYC)."]}